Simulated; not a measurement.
{"formula": "MnRhPtCu", "space_group": "Pmmm", "property": "electric field gradients and quadrupole couplings", "method": {"name": "r²SCAN", "program": "dft", "known_error": "These runs use the DFT code's usual PAW data, as the ground state did."}, "notes": ["The gradients are for atoms at rest. Vzz is the tensor's principal value of largest size. A coupling is the size of eQVzz/h, for the isotope's tabulated quadrupole moment Q (Stone, IAEA, INDC(NDS)-0833, 2021).", "Spin–orbit coupling is left out, which can move the gradients at and beside Pt. In our tests it moved some heavy elements' by next to nothing, and Bi's in Bi₂Se₃ by over half.", "We haven't compared a gradient at Pt with measurement, so the known error doesn't cover it.", "The gradients are those of the magnetic state, whose order, uneven filling of the orbitals or slight distortion can give a site a gradient or an asymmetry that the structure's symmetry forbids. Where it makes a site's atoms differ, the largest is given. An NQR line leaves out the hyperfine field of that order, which would split it.", "The remaining notes are on the crystal's structure and ground state.", "r²SCAN can give a metal moments that are too large, or that the real one lacks, and can choose the wrong order."], "caution": "Some of these results are doubtful; see the notes after them.", "values": {"sites": {"Mn": {"Vzz_1e21_V_per_m2": 1.67, "asymmetry": 0.28, "isotope": "55Mn", "quadrupole_coupling_size_MHz": 13.3, "highest_NQR_line_MHz": 3.94}, "Rh": {"Vzz_1e21_V_per_m2": -3.22, "asymmetry": 0.34}, "Pt": {"Vzz_1e21_V_per_m2": 6.11, "asymmetry": 0.69, "Vzz_axis": "along a"}, "Cu": {"Vzz_1e21_V_per_m2": -1.56, "asymmetry": 0.08, "isotope": "63Cu", "quadrupole_coupling_size_MHz": 8.3, "highest_NQR_line_MHz": 4.16}}}, "structure": {"cell": {"a": 3.596, "b": 3.851, "c": 3.945}, "sites": [["Mn", "1a", 0, 0, 0], ["Rh", "1f", 0.5, 0.5, 0], ["Pt", "1d", 0.5, 0, 0.5], ["Cu", "1g", 0, 0.5, 0.5]], "relaxed_in": "r²SCAN", "starting_structure": "a calculated one from the Alexandria database"}, "ground_state": {"method": "r²SCAN", "program": "dft", "energy_above_hull_meV_per_atom": 55, "magnetic_order": "antiferromagnetic"}, "notes_on_the_results": {"notes": ["By Löwdin's projections in the DFT code, Pt's d orbitals hold 9.11 electrons, and dxy + dx²−y² − (dxz + dyz)/2 − dz² is −0.12, with z along the axis of Vzz. These counts move charge from anions to cations, so they compare only between sites with like neighbours, and to about 0.03 electron. A positive imbalance makes Vzz more positive, but uneven p orbitals, which aren't counted, often outweigh it.", "The gradient at Pt is what is left of large parts that cancel.", "At Mn, Rh and Cu, a coarser mesh of k-points may change the gradient by up to a quarter, or by 0.04 × 10²¹ V/m² where it is small."]}, "run_times": {"this_property": ["r²SCAN single point with electric field gradients (8 atoms, 3,840 k-points, spin-polarised): 2.6 min on 16 vCPUs (Intel Xeon).", "r²SCAN single point with electric field gradients on a coarser k-mesh as a check (8 atoms, 1,728 k-points, spin-polarised): 56 s on 16 vCPUs (Intel Xeon).", "r²SCAN single point (8 atoms, 784 k-points, spin-polarised): 26 s on 16 vCPUs (AMD EPYC).", "Together these used 63 vCPU-minutes."]}}